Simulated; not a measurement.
{"material": "amorphous Hf₅₅Mg₄₀La₅ oxide", "nominal_atomic_percent": {"Hf": 21.36, "La": 1.94, "Mg": 15.53, "O": 61.17}, "how_its_cells_were_made": "The learned potential PET-MAD-S 1.6 cooled 6 melts of about 100 atoms (starting temperature 4300 to 4500 K) at 96 to 99 K/ps, with its pressure corrected to DFT's, to 45% of their starting temperature, and then to 300 K in a few ps. VASP, in r²SCAN+rVV10 without spin, then relaxed each glass's atoms and volume at 0 K. Springs kept the hot anions from pairing. So fast a quench leaves more disorder than a real glass has, and the composition may really crystallise or unmix.", "cell": "Number 3 of 6. One cell's values scatter about the glass's.", "atoms_in_the_cell": {"Hf": 21, "La": 2, "Mg": 15, "O": 60}, "structure": {"method": "A learned potential's quench, last relaxed in r²SCAN+rVV10 by our DFT code.", "cubic_cell_side_angstrom": 10.703, "positions_angstrom": {"Hf": [[2.28, 6.26, 9.75], [9.52, 9.21, 6.32], [6.41, 3.49, 0.9], [7.74, 6.39, 6.44], [4.56, 1.27, 2.37], [0.01, 1.85, 5.66], [5.34, 6.54, 0.11], [6.08, 9.64, 7.39], [4.25, 7.12, 7.11], [2.02, 9.94, 4.29], [7.75, 0.68, 4.02], [8.59, 3.31, 8.63], [10.05, 8.05, 3.5], [1.44, 5.18, 5.2], [5.19, 4.17, 8.34], [5.94, 4.17, 4.8], [2.24, 9.54, 8.1], [4.88, 0.73, 9.72], [1.18, 3.35, 8.2], [9.87, 10.4, 9.16], [10.33, 2.69, 0.38]], "La": [[7.07, 9.48, 1.1], [8.86, 5.68, 0.41]], "Mg": [[1.33, 2.61, 2.84], [1.99, 0.62, 0.12], [7.94, 8.21, 9.02], [0.18, 8.39, 0.48], [8.85, 3.74, 3.46], [4.23, 7.12, 4.19], [3.03, 3.52, 10.7], [10.33, 6.1, 8.21], [3.7, 8.78, 1.52], [6.33, 1.77, 6.48], [5.06, 9.8, 4.46], [3.82, 4.3, 2.57], [3.55, 1.4, 6.21], [10.3, 0.25, 2.62], [0.89, 5.48, 2.24]], "O": [[8.88, 1.73, 2.76], [8.62, 7.84, 5.07], [9.11, 9.12, 10.46], [6.25, 9.92, 9.55], [6.11, 10.64, 3.01], [3.75, 0.67, 4.16], [0.41, 6.36, 4.08], [8.27, 9.96, 7.85], [0.41, 8.92, 5.06], [5.45, 7.92, 1.64], [0.98, 9.77, 9.96], [0.77, 9.26, 2.5], [7.56, 4.61, 2.07], [3.07, 2.5, 1.73], [3.38, 7.52, 0.11], [10.39, 3.98, 1.91], [5.13, 0.76, 7.65], [0.27, 10.13, 7.47], [5.14, 8.21, 5.6], [3.02, 6.34, 5.63], [10.0, 2.49, 7.44], [3.82, 10.65, 0.89], [4.26, 8.95, 7.98], [7.22, 7.26, 10.56], [7.74, 5.09, 4.91], [4.52, 6.16, 8.93], [6.47, 4.78, 9.87], [8.3, 3.31, 10.69], [10.15, 7.01, 1.78], [4.75, 4.8, 0.93], [3.45, 8.77, 3.47], [10.38, 4.2, 9.5], [2.83, 4.41, 8.77], [4.62, 2.75, 9.68], [0.36, 6.84, 9.89], [1.43, 2.42, 10.0], [2.06, 5.13, 0.71], [4.79, 3.06, 6.19], [8.55, 5.17, 7.82], [1.8, 2.31, 6.56], [6.81, 2.91, 7.95], [9.39, 1.45, 9.73], [5.75, 5.46, 6.63], [6.63, 7.68, 7.65], [6.53, 10.6, 5.64], [5.46, 3.0, 2.89], [2.61, 10.22, 6.2], [2.27, 7.49, 8.0], [0.76, 5.01, 7.09], [4.87, 5.41, 3.76], [10.52, 3.49, 4.7], [2.13, 4.31, 3.54], [7.24, 2.45, 4.85], [9.27, 0.38, 5.39], [3.0, 0.39, 9.1], [0.97, 0.98, 4.02], [9.31, 7.6, 7.57], [8.78, 9.66, 2.95], [6.0, 1.43, 0.75], [0.59, 1.26, 1.37]]}}, "density": {"method": "The volume that VASP's r²SCAN+rVV10 gave after the learned potential's quench.", "known_error": "It was 4% from the measured density (root mean square) in 45 oxide glasses and dense films.", "g_per_cm3": 7.25}, "thermal_conductivity": {"method": "Calculated by the harmonic theory of Allen and Feldman, in r²SCAN+rVV10 without spin, by our plane-wave PAW DFT code. That relaxed the cell's atoms again at its volume, to 0.003 eV/Å, and found its force constants by perturbation theory, at 500 eV and Γ. They were interpolated to 4×4×4 wavevectors, with the long-ranged forces of the Born charges. A mode's diffusivity sums its couplings to the others by the heat flux, and we gave that sum's delta function a Gaussian's standard deviation of 1.2 meV, which is four spacings of the lower half of the modes. The modes have Bose–Einstein statistics, and the structure is frozen at every temperature. Anharmonicity, the long free paths of sound waves, any electrons' heat and a film's interfaces are left out.", "known_error": "It usually reads low, and it failed its check on films. For about 55 bulk oxide glasses at room temperature, it gave a median 0.8 of the measured value, and 0.65 to 1.1 for eight in ten. About a quarter of those were measured as diffusivities, which we multiplied by our own heat capacities. For 19 oxide and nitride films the median was 0.8 too, but that range was 0.5 to 1.6, and it predicted the changes between one laboratory's films no better than assuming none. In–Zn and In–Ga–Zn oxides read 0.45 to 0.75, and no oxide of Hf or Zr could be checked. Other temperatures are nearly unchecked, and the cold values can be much lower still, as Si₃N₄'s was at 100 K.", "at_300_k_w_per_m_k": 0.799, "along_x_y_and_z_at_300_k_w_per_m_k": [0.762, 0.812, 0.824], "by_temperature_w_per_m_k": {"100 K": 0.369, "150 K": 0.528, "200 K": 0.65, "250 K": 0.737, "300 K": 0.799, "400 K": 0.875, "500 K": 0.917, "600 K": 0.941}}, "dielectric_response": {"method": "Perturbation theory in r²SCAN+rVV10 by our DFT code, on a shifted 2×2×2 mesh, with the ions' part from the harmonic modes at Γ. One soft mode can dominate that part in a cell.", "known_error": "These weren't themselves checked against measurements. In 356 oxide cells both constants were a median 2% above those of a method in VASP, whose static constant erred by about 25% against measured oxides. That one was 1.6 to 1.8 times too high for five of nine films with much La or Zr, and only 0.4 to 0.6 of the four highest measured constants, those of Nb₂O₅, SrTa₂O₆, LaLuO₃ and a bismuth borate.", "electronic_dielectric_constant": 3.81, "static_dielectric_constant": 15.0, "mean_born_charges_e": {"Hf": 4.69, "La": 4.17, "Mg": 2.1, "O": -2.3}}, "run_times": ["r²SCAN+rVV10 relaxation, perturbation theory with a field and Allen–Feldman sums in our DFT code (98 atoms): 577 s on 16 vCPUs (AMD EPYC)."]}